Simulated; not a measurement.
{"material": "amorphous Ge₂Sm₂O₇ on GaN", "family": "amorphous insulators on GaN and silicon carbide", "design": {"channel": "GaN", "host": "Sm", "guest": "Ge", "share": 0.5, "nitrogen": 0}, "what": "one periodic stack of amorphous Ge₂Sm₂O₇ and GaN(0001), with two interfaces", "formula": "Ga120Sm20Ge20H18N120O79", "method": "Quenched from the melt with the learned potential PET-MAD, and partly relaxed in r²SCAN (our DFT code) with the channel's inner planes held. The barriers use this stack's line-up, HSE06 edges for the channel, and dielectric-dependent PBE0 edges for the vibrating glass. The channel is two mirrored halves, whose backs are capped with hydrogen and face each other across a gap.", "check_against_measurements": {"summary": "Barriers for holes were compared with 18 photoemission values from three groups, mostly of simple oxides on GaN. A change of insulator within one group's values was 0.63 eV off, against 1.03 eV for predicting no change, but among the metal oxides alone it was hardly better than predicting no change. Barriers for electrons failed the same check (1.6 eV off, no better than no change), and oxynitrides, the interface's own dipole and the other properties are unchecked.", "properties": {"barrier for holes": {"bar": "missed, with an error in a change of 0.63 eV, where 0.5 was allowed and predicting no change gives 1.03", "least_change_taken_as_resolved": "0.65 eV"}}, "failed": {"barrier for electrons": "an error in a change of 1.63 eV, against a bar of 0.50 and 1.60 for predicting no change"}}, "known_limit": "Against 12 measured cases on GaN and SiC, ten of this method's conduction edges were within about 0.8 eV, as often high as low. MgO's was about 3 eV too low, and that of an oxide of Al and Ti 1.5 eV too high. So a change in the barrier for electrons between insulators was no better than predicting none. Where our DFT code holds a lanthanide's 4f shell in the core, it uses pslibrary's PAW files with an added f projector. That projector was set by agreement with VASP, so a repeat in VASP isn't wholly independent.", "caveats": ["The learned potential treated Sm as Y. DFT has Sm with its 4f shell in the core, so the edges leave out any 4f levels.", "By our own rule, a cell is partly crystallised if its cations' strongest Bragg peak is over half a perfect crystal's. Glassy ones have 0.15 to 0.4 of it, and some lie between.", "The hybrid's gaps of these glasses can miss those of real films by about 2 eV either way. Silica's is 9.9 eV against a measured 8.9 (Afanas'ev and Stesmans, 2000), and MgO's barriers on GaN are 2.3 eV for holes and 0.1 for electrons, against a measured 1.2 and 2.8 (Supardan and colleagues, 2019)."], "quench_ps": 13.8, "partly_crystallised": false, "strongest_bragg_peak_of_the_cations": 0.158, "barriers_ev": {"electrons": 1.281, "holes": 1.349}, "r2scan_gap_at_one_k_point_ev": 2.387, "largest_force_left_ev_angstrom": 0.088, "structure_from_learned_potential": {"lattice_angstrom": [[9.567, 5.524, 0.0], [-9.567, 5.524, 0.0], [0.0, 0.0, 45.665]], "sites_fractional": [["Ga", 0.9927, 0.5029, 0.6164], ["Ga", 0.1736, 0.8374, 0.6164], ["Ga", 0.0037, 0.9987, 0.6133], ["Ga", 0.1681, 0.3324, 0.6132], ["Ga", 0.3307, 0.6649, 0.6129], ["Ga", 0.3317, 0.1579, 0.6117], ["Ga", 0.4991, 0.4949, 0.6123], ["Ga", 0.6654, 0.8319, 0.6108], ["Ga", 0.503, 0.0009, 0.6161], ["Ga", 0.6656, 0.3361, 0.614], ["Ga", 0.8345, 0.6709, 0.6139], ["Ga", 0.8392, 0.1655, 0.6182], ["N", 0.1625, 0.6639, 0.6018], ["N", 0.338, 0.9954, 0.599], ["N", 0.1673, 0.1657, 0.5992], ["N", 0.3327, 0.4989, 0.5993], ["N", 0.4972, 0.8336, 0.5997], ["N", 0.4971, 0.3288, 0.5994], ["N", 0.6652, 0.6637, 0.5992], ["N", 0.835, 0.0009, 0.6006], ["N", 0.673, 0.1686, 0.6028], ["N", 0.8322, 0.5028, 0.5999], ["N", 0.0059, 0.8329, 0.6001], ["N", 0.9988, 0.3362, 0.6027], ["Ga", 0.1654, 0.6664, 0.5583], ["Ga", 0.3338, 0.9985, 0.5572], ["Ga", 0.1668, 0.1664, 0.557], ["Ga", 0.3332, 0.4999, 0.557], ["Ga", 0.4989, 0.834, 0.5573], ["Ga", 0.4998, 0.3327, 0.557], ["Ga", 0.6668, 0.6659, 0.5569], ["Ga", 0.8342, 0.0013, 0.5576], ["Ga", 0.6677, 0.1665, 0.5588], ["Ga", 0.8336, 0.5006, 0.5575], ["Ga", 0.0014, 0.8332, 0.5577], ["Ga", 0.999, 0.3338, 0.5586], ["N", 0.0, 0.5, 0.5435], ["N", 0.1667, 0.8333, 0.5435], ["N", 0.0, 0.0, 0.5435], ["N", 0.1667, 0.3333, 0.5435], ["N", 0.3333, 0.6667, 0.5435], ["N", 0.3333, 0.1667, 0.5435], ["N", 0.5, 0.5, 0.5435], ["N", 0.6667, 0.8333, 0.5435], ["N", 0.5, 0.0, 0.5435], ["N", 0.6667, 0.3333, 0.5435], ["N", 0.8333, 0.6667, 0.5435], ["N", 0.8333, 0.1667, 0.5435], ["Ga", 0.0, 0.5, 0.5007], ["Ga", 0.1667, 0.8333, 0.5007], ["Ga", 0.0, 0.0, 0.5007], ["Ga", 0.1667, 0.3333, 0.5007], ["Ga", 0.3333, 0.6667, 0.5007], ["Ga", 0.3333, 0.1667, 0.5007], ["Ga", 0.5, 0.5, 0.5007], ["Ga", 0.6667, 0.8333, 0.5007], ["Ga", 0.5, 0.0, 0.5007], ["Ga", 0.6667, 0.3333, 0.5007], ["Ga", 0.8333, 0.6667, 0.5007], ["Ga", 0.8333, 0.1667, 0.5007], ["N", 0.1667, 0.6667, 0.4867], ["N", 0.3333, 1.0, 0.4867], ["N", 0.1667, 0.1667, 0.4867], ["N", 0.3333, 0.5, 0.4867], ["N", 0.5, 0.8333, 0.4867], ["N", 0.5, 0.3333, 0.4867], ["N", 0.6667, 0.6667, 0.4867], ["N", 0.8333, 1.0, 0.4867], ["N", 0.6667, 0.1667, 0.4867], ["N", 0.8333, 0.5, 0.4867], ["N", 0.0, 0.8333, 0.4867], ["N", 1.0, 0.3333, 0.4867], ["Ga", 0.1667, 0.6667, 0.4438], ["Ga", 0.3333, 1.0, 0.4438], ["Ga", 0.1667, 0.1667, 0.4438], ["Ga", 0.3333, 0.5, 0.4438], ["Ga", 0.5, 0.8333, 0.4438], ["Ga", 0.5, 0.3333, 0.4438], ["Ga", 0.6667, 0.6667, 0.4438], ["Ga", 0.8333, 1.0, 0.4438], ["Ga", 0.6667, 0.1667, 0.4438], ["Ga", 0.8333, 0.5, 0.4438], ["Ga", 0.0, 0.8333, 0.4438], ["Ga", 1.0, 0.3333, 0.4438], ["N", 0.0, 0.5, 0.4298], ["N", 0.1667, 0.8333, 0.4298], ["N", 0.0, 0.0, 0.4298], ["N", 0.1667, 0.3333, 0.4298], ["N", 0.3333, 0.6667, 0.4298], ["N", 0.3333, 0.1667, 0.4298], ["N", 0.5, 0.5, 0.4298], ["N", 0.6667, 0.8333, 0.4298], ["N", 0.5, 0.0, 0.4298], ["N", 0.6667, 0.3333, 0.4298], ["N", 0.8333, 0.6667, 0.4298], ["N", 0.8333, 0.1667, 0.4298], ["Ga", 0.0, 0.5, 0.3869], ["Ga", 0.1667, 0.8333, 0.3869], ["Ga", 0.0, 0.0, 0.3869], ["Ga", 0.1667, 0.3333, 0.3869], ["Ga", 0.3333, 0.6667, 0.3869], ["Ga", 0.3333, 0.1667, 0.3869], ["Ga", 0.5, 0.5, 0.3869], ["Ga", 0.6667, 0.8333, 0.3869], ["Ga", 0.5, 0.0, 0.3869], ["Ga", 0.6667, 0.3333, 0.3869], ["Ga", 0.8333, 0.6667, 0.3869], ["Ga", 0.8333, 0.1667, 0.3869], ["N", 0.1667, 0.6667, 0.3729], ["N", 0.3333, 1.0, 0.3729], ["N", 0.1667, 0.1667, 0.3729], ["N", 0.3333, 0.5, 0.3729], ["N", 0.5, 0.8333, 0.3729], ["N", 0.5, 0.3333, 0.3729], ["N", 0.6667, 0.6667, 0.3729], ["N", 0.8333, 1.0, 0.3729], ["N", 0.6667, 0.1667, 0.3729], ["N", 0.8333, 0.5, 0.3729], ["N", 0.0, 0.8333, 0.3729], ["N", 1.0, 0.3333, 0.3729], ["H", 0.3333, 1.0, 0.3506], ["H", 0.1667, 0.1667, 0.3506], ["H", 0.3333, 0.5, 0.3506], ["H", 0.5, 0.8333, 0.3506], ["H", 0.6667, 0.6667, 0.3506], ["H", 0.6667, 0.1667, 0.3506], ["H", 0.8333, 0.5, 0.3506], ["H", 0.0, 0.8333, 0.3506], ["H", 1.0, 0.3333, 0.3506], ["Ga", 0.997, 0.5001, 0.004], ["Ga", 0.165, 0.829, 0.0007], ["Ga", 0.9981, 0.9982, 0.9987], ["Ga", 0.1617, 0.3347, 0.0006], ["Ga", 0.3343, 0.6678, 0.0006], ["Ga", 0.3333, 0.1703, 0.9992], ["Ga", 0.5012, 0.506, 0.0009], ["Ga", 0.6661, 0.8341, 0.0019], ["Ga", 0.4941, 0.9973, 0.9975], ["Ga", 0.6638, 0.3357, 0.0006], ["Ga", 0.8346, 0.6688, 0.0011], ["Ga", 0.8329, 0.1695, 0.9992], ["N", 0.1683, 0.6654, 0.0151], ["N", 0.3303, 0.0015, 0.0131], ["N", 0.1642, 0.1667, 0.0129], ["N", 0.3314, 0.5008, 0.0145], ["N", 0.4996, 0.8359, 0.0143], ["N", 0.4974, 0.3365, 0.0141], ["N", 0.6691, 0.6693, 0.0147], ["N", 0.8329, 0.0018, 0.0137], ["N", 0.6616, 0.1648, 0.0123], ["N", 0.8297, 0.5013, 0.0159], ["N", 0.0014, 0.8341, 0.0142], ["N", 0.9961, 0.3321, 0.0155], ["Ga", 0.1676, 0.6669, 0.0575], ["Ga", 0.3335, 0.0006, 0.0562], ["Ga", 0.1664, 0.1663, 0.0561], ["Ga", 0.3329, 0.5002, 0.057], ["Ga", 0.4999, 0.8342, 0.0568], ["Ga", 0.4996, 0.3337, 0.0568], ["Ga", 0.6672, 0.6668, 0.0573], ["Ga", 0.834, 0.0007, 0.0565], ["Ga", 0.6659, 0.1659, 0.0559], ["Ga", 0.8323, 0.5001, 0.0577], ["Ga", 0.0004, 0.8337, 0.0568], ["Ga", 0.9994, 0.3324, 0.0575], ["N", 0.0, 0.5, 0.0709], ["N", 0.1667, 0.8333, 0.0709], ["N", 0.0, 0.0, 0.0709], ["N", 0.1667, 0.3333, 0.0709], ["N", 0.3333, 0.6667, 0.0709], ["N", 0.3333, 0.1667, 0.0709], ["N", 0.5, 0.5, 0.0709], ["N", 0.6667, 0.8333, 0.0709], ["N", 0.5, 0.0, 0.0709], ["N", 0.6667, 0.3333, 0.0709], ["N", 0.8333, 0.6667, 0.0709], ["N", 0.8333, 0.1667, 0.0709], ["Ga", 0.0, 0.5, 0.1137], ["Ga", 0.1667, 0.8333, 0.1137], ["Ga", 0.0, 0.0, 0.1137], ["Ga", 0.1667, 0.3333, 0.1137], ["Ga", 0.3333, 0.6667, 0.1137], ["Ga", 0.3333, 0.1667, 0.1137], ["Ga", 0.5, 0.5, 0.1137], ["Ga", 0.6667, 0.8333, 0.1137], ["Ga", 0.5, 0.0, 0.1137], ["Ga", 0.6667, 0.3333, 0.1137], ["Ga", 0.8333, 0.6667, 0.1137], ["Ga", 0.8333, 0.1667, 0.1137], ["N", 0.1667, 0.6667, 0.1278], ["N", 0.3333, 1.0, 0.1278], ["N", 0.1667, 0.1667, 0.1278], ["N", 0.3333, 0.5, 0.1278], ["N", 0.5, 0.8333, 0.1278], ["N", 0.5, 0.3333, 0.1278], ["N", 0.6667, 0.6667, 0.1278], ["N", 0.8333, 1.0, 0.1278], ["N", 0.6667, 0.1667, 0.1278], ["N", 0.8333, 0.5, 0.1278], ["N", 0.0, 0.8333, 0.1278], ["N", 1.0, 0.3333, 0.1278], ["Ga", 0.1667, 0.6667, 0.1706], ["Ga", 0.3333, 1.0, 0.1706], ["Ga", 0.1667, 0.1667, 0.1706], ["Ga", 0.3333, 0.5, 0.1706], ["Ga", 0.5, 0.8333, 0.1706], ["Ga", 0.5, 0.3333, 0.1706], ["Ga", 0.6667, 0.6667, 0.1706], ["Ga", 0.8333, 1.0, 0.1706], ["Ga", 0.6667, 0.1667, 0.1706], ["Ga", 0.8333, 0.5, 0.1706], ["Ga", 0.0, 0.8333, 0.1706], ["Ga", 1.0, 0.3333, 0.1706], ["N", 0.0, 0.5, 0.1846], ["N", 0.1667, 0.8333, 0.1846], ["N", 0.0, 0.0, 0.1846], ["N", 0.1667, 0.3333, 0.1846], ["N", 0.3333, 0.6667, 0.1846], ["N", 0.3333, 0.1667, 0.1846], ["N", 0.5, 0.5, 0.1846], ["N", 0.6667, 0.8333, 0.1846], ["N", 0.5, 0.0, 0.1846], ["N", 0.6667, 0.3333, 0.1846], ["N", 0.8333, 0.6667, 0.1846], ["N", 0.8333, 0.1667, 0.1846], ["Ga", 0.0, 0.5, 0.2275], ["Ga", 0.1667, 0.8333, 0.2275], ["Ga", 0.0, 0.0, 0.2275], ["Ga", 0.1667, 0.3333, 0.2275], ["Ga", 0.3333, 0.6667, 0.2275], ["Ga", 0.3333, 0.1667, 0.2275], ["Ga", 0.5, 0.5, 0.2275], ["Ga", 0.6667, 0.8333, 0.2275], ["Ga", 0.5, 0.0, 0.2275], ["Ga", 0.6667, 0.3333, 0.2275], ["Ga", 0.8333, 0.6667, 0.2275], ["Ga", 0.8333, 0.1667, 0.2275], ["N", 0.1667, 0.6667, 0.2415], ["N", 0.3333, 1.0, 0.2415], ["N", 0.1667, 0.1667, 0.2415], ["N", 0.3333, 0.5, 0.2415], ["N", 0.5, 0.8333, 0.2415], ["N", 0.5, 0.3333, 0.2415], ["N", 0.6667, 0.6667, 0.2415], ["N", 0.8333, 1.0, 0.2415], ["N", 0.6667, 0.1667, 0.2415], ["N", 0.8333, 0.5, 0.2415], ["N", 0.0, 0.8333, 0.2415], ["N", 1.0, 0.3333, 0.2415], ["H", 0.3333, 1.0, 0.2639], ["H", 0.1667, 0.1667, 0.2639], ["H", 0.3333, 0.5, 0.2639], ["H", 0.5, 0.8333, 0.2639], ["H", 0.6667, 0.6667, 0.2639], ["H", 0.6667, 0.1667, 0.2639], ["H", 0.8333, 0.5, 0.2639], ["H", 0.0, 0.8333, 0.2639], ["H", 1.0, 0.3333, 0.2639], ["O", 0.1636, 0.3969, 0.9015], ["Ge", 0.3678, 0.1388, 0.9255], ["O", 0.6538, 0.0697, 0.8608], ["O", 0.6243, 0.5247, 0.7613], ["O", 0.1701, 0.3089, 0.653], ["O", 0.754, 0.3504, 0.7663], ["O", 0.118, 0.1378, 0.7988], ["O", 0.0605, 0.7834, 0.8783], ["O", 0.5529, 0.611, 0.8213], ["O", 0.2815, 0.2136, 0.9048], ["O", 0.1588, 0.6867, 0.7772], ["O", 0.3555, 0.5677, 0.7844], ["Sm", 0.112, 0.1946, 0.8787], ["Ge", 0.3114, 0.8397, 0.9396], ["Sm", 0.0143, 0.8325, 0.9289], ["O", 0.1554, 0.7871, 0.9609], ["O", 0.4459, 0.5987, 0.9099], ["O", 0.5247, 0.1957, 0.909], ["Ge", 0.6152, 0.8983, 0.8714], ["Ge", 0.8004, 0.4643, 0.6761], ["O", 0.6137, 0.8778, 0.9087], ["Ge", 0.4951, 0.6543, 0.6646], ["O", 0.5329, 0.7109, 0.6996], ["Sm", 0.3648, 0.8953, 0.7508], ["O", 0.3506, 0.2109, 0.9591], ["O", 0.9695, 0.9828, 0.9012], ["Ge", 0.1562, 0.9181, 0.8541], ["Sm", 0.1844, 0.3518, 0.8076], ["Ge", 0.03, 0.2385, 0.6788], ["O", 0.7538, 0.3326, 0.7027], ["Sm", 0.4986, 0.6012, 0.7406], ["O", 0.503, 0.1248, 0.7598], ["Ge", 0.1005, 0.6645, 0.8144], ["O", 0.3427, 0.8766, 0.7031], ["O", 0.3123, 0.0767, 0.8519], ["O", 0.3034, 0.4099, 0.8522], ["O", 0.5457, 0.1867, 0.8149], ["O", 0.3841, 0.3298, 0.8058], ["O", 0.5898, 0.4255, 0.8555], ["Sm", 0.0477, 0.9934, 0.7367], ["O", 0.1685, 0.5771, 0.8345], ["O", 0.0138, 0.9924, 0.653], ["O", 0.0835, 0.401, 0.7698], ["O", 0.8788, 0.4935, 0.9123], ["Ge", 0.7361, 0.0002, 0.7568], ["O", 0.0371, 0.9865, 0.8493], ["O", 0.3324, 0.1273, 0.6509], ["O", 0.8937, 0.0044, 0.7643], ["O", 0.2952, 0.6421, 0.7315], ["O", 0.9674, 0.2147, 0.8399], ["Ge", 0.2163, 0.5738, 0.7646], ["Ge", 0.921, 0.6744, 0.7252], ["O", 0.4962, 0.5461, 0.9616], ["Ge", 0.5087, 0.698, 0.9419], ["O", 0.336, 0.6484, 0.6541], ["O", 0.6834, 0.8245, 0.7927], ["Ge", 0.876, 0.8493, 0.8716], ["Sm", 0.3095, 0.1051, 0.7984], ["O", 0.3612, 0.7009, 0.9592], ["O", 0.1055, 0.1669, 0.7032], ["O", 0.9121, 0.7555, 0.7569], ["Sm", 0.1815, 0.6557, 0.6877], ["Sm", 0.327, 0.279, 0.6818], ["O", 0.5165, 0.0121, 0.6573], ["Ge", 0.5091, 0.7451, 0.8081], ["O", 0.8506, 0.6627, 0.9599], ["Sm", 0.8375, 0.5627, 0.8669], ["O", 0.1554, 0.3564, 0.961], ["Ge", 0.836, 0.2109, 0.8636], ["Ge", 0.3658, 0.0069, 0.6751], ["O", 0.5801, 0.8813, 0.7402], ["Ge", 0.9097, 0.8482, 0.6746], ["Sm", 0.9955, 0.361, 0.9322], ["O", 0.7391, 0.1024, 0.7886], ["O", 0.8948, 0.1855, 0.8976], ["Sm", 0.8981, 0.0117, 0.8126], ["O", 0.8314, 0.902, 0.7007], ["O", 0.8637, 0.1496, 0.6599], ["O", 0.976, 0.9676, 0.9592], ["O", 0.8513, 0.1755, 0.959], ["O", 0.0152, 0.5874, 0.7238], ["O", 0.7776, 0.9291, 0.8578], ["Sm", 0.5821, 0.3355, 0.7314], ["O", 0.9661, 0.4886, 0.9644], ["O", 0.6585, 0.8269, 0.9606], ["Sm", 0.766, 0.6457, 0.7947], ["O", 0.768, 0.5665, 0.7045], ["O", 0.1743, 0.8502, 0.8204], ["O", 0.22, 0.9881, 0.7587], ["O", 0.833, 0.7386, 0.8401], ["O", 0.9677, 0.5289, 0.6577], ["O", 0.4357, 0.41, 0.718], ["Sm", 0.8212, 0.0004, 0.9332], ["Sm", 0.6664, 0.9577, 0.6913], ["O", 0.4118, 0.1484, 0.7015], ["O", 0.0554, 0.3892, 0.6968], ["O", 0.29, 0.7471, 0.9074], ["O", 0.0204, 0.8242, 0.7016], ["O", 0.6625, 0.3875, 0.6519], ["O", 0.456, 0.98, 0.9575], ["O", 0.7925, 0.1203, 0.7267], ["O", 0.8122, 0.715, 0.8984], ["O", 0.4365, 0.8386, 0.7933], ["O", 0.7929, 0.3391, 0.86], ["Ge", 0.8242, 0.4996, 0.9477], ["O", 0.2179, 0.8455, 0.6557], ["Sm", 0.3251, 0.3901, 0.9333], ["Sm", 0.5456, 0.2052, 0.8626], ["Sm", 0.2895, 0.6001, 0.8771], ["O", 0.2542, 0.9606, 0.9207], ["O", 0.9204, 0.5825, 0.818], ["O", 0.4812, 0.7727, 0.8494], ["Sm", 0.9127, 0.3471, 0.7342], ["Ge", 0.6444, 0.1951, 0.7849], ["O", 0.8316, 0.6943, 0.6538], ["Ge", 0.4636, 0.4418, 0.8357], ["O", 0.4778, 0.4956, 0.6532], ["O", 0.6371, 0.8131, 0.6506], ["O", 0.6685, 0.3664, 0.9609]]}, "structure_after_r2scan": {"lattice_angstrom": [[9.567, 5.524, 0.0], [-9.567, 5.524, 0.0], [0.0, 0.0, 45.665]], "sites_fractional": [["Ga", 0.9918, 0.5023, 0.6157], ["Ga", 0.1734, 0.837, 0.6158], ["Ga", 0.0036, 0.9988, 0.6133], ["Ga", 0.1677, 0.3329, 0.6117], ["Ga", 0.3313, 0.6647, 0.6114], ["Ga", 0.3322, 0.1574, 0.611], ["Ga", 0.4994, 0.4943, 0.6113], ["Ga", 0.6659, 0.8324, 0.6101], ["Ga", 0.5036, 0.0018, 0.6146], ["Ga", 0.6651, 0.3358, 0.6138], ["Ga", 0.8344, 0.6713, 0.6137], ["Ga", 0.8384, 0.1658, 0.6172], ["N", 0.1623, 0.6637, 0.6013], ["N", 0.3371, 0.9944, 0.5983], ["N", 0.1674, 0.1652, 0.5989], ["N", 0.3334, 0.4986, 0.5984], ["N", 0.498, 0.8341, 0.599], ["N", 0.4974, 0.3284, 0.5988], ["N", 0.6656, 0.6639, 0.5987], ["N", 0.8356, 0.0013, 0.6003], ["N", 0.6736, 0.17, 0.6019], ["N", 0.8314, 0.5031, 0.5996], ["N", 0.0059, 0.8333, 0.6], ["N", 0.9983, 0.3363, 0.6018], ["Ga", 0.1651, 0.6665, 0.5581], ["Ga", 0.3336, 0.9983, 0.5568], ["Ga", 0.1667, 0.1661, 0.5569], ["Ga", 0.3333, 0.4998, 0.5565], ["Ga", 0.4992, 0.8342, 0.5569], ["Ga", 0.4999, 0.3326, 0.5568], ["Ga", 0.6671, 0.666, 0.5567], ["Ga", 0.8345, 0.0015, 0.5575], ["Ga", 0.668, 0.1671, 0.5585], ["Ga", 0.8334, 0.5007, 0.5575], ["Ga", 0.0014, 0.8333, 0.5577], ["Ga", 0.9987, 0.3339, 0.5583], ["N", 0.0, 0.5, 0.5435], ["N", 0.1667, 0.8333, 0.5435], ["N", 0.0, 0.0, 0.5435], ["N", 0.1667, 0.3333, 0.5435], ["N", 0.3333, 0.6667, 0.5435], ["N", 0.3333, 0.1667, 0.5435], ["N", 0.5, 0.5, 0.5435], ["N", 0.6667, 0.8333, 0.5435], ["N", 0.5, 0.0, 0.5435], ["N", 0.6667, 0.3333, 0.5435], ["N", 0.8333, 0.6667, 0.5435], ["N", 0.8333, 0.1667, 0.5435], ["Ga", 0.0, 0.5, 0.5007], ["Ga", 0.1667, 0.8333, 0.5007], ["Ga", 0.0, 0.0, 0.5007], ["Ga", 0.1667, 0.3333, 0.5007], ["Ga", 0.3333, 0.6667, 0.5007], ["Ga", 0.3333, 0.1667, 0.5007], ["Ga", 0.5, 0.5, 0.5007], ["Ga", 0.6667, 0.8333, 0.5007], ["Ga", 0.5, 0.0, 0.5007], ["Ga", 0.6667, 0.3333, 0.5007], ["Ga", 0.8333, 0.6667, 0.5007], ["Ga", 0.8333, 0.1667, 0.5007], ["N", 0.1667, 0.6667, 0.4867], ["N", 0.3333, 1.0, 0.4867], ["N", 0.1667, 0.1667, 0.4867], ["N", 0.3333, 0.5, 0.4867], ["N", 0.5, 0.8333, 0.4867], ["N", 0.5, 0.3333, 0.4867], ["N", 0.6667, 0.6667, 0.4867], ["N", 0.8333, 1.0, 0.4867], ["N", 0.6667, 0.1667, 0.4867], ["N", 0.8333, 0.5, 0.4867], ["N", 0.0, 0.8333, 0.4867], ["N", 1.0, 0.3333, 0.4867], ["Ga", 0.1667, 0.6667, 0.4438], ["Ga", 0.3333, 1.0, 0.4438], ["Ga", 0.1667, 0.1667, 0.4438], ["Ga", 0.3333, 0.5, 0.4438], ["Ga", 0.5, 0.8333, 0.4438], ["Ga", 0.5, 0.3333, 0.4438], ["Ga", 0.6667, 0.6667, 0.4438], ["Ga", 0.8333, 1.0, 0.4438], ["Ga", 0.6667, 0.1667, 0.4438], ["Ga", 0.8333, 0.5, 0.4438], ["Ga", 0.0, 0.8333, 0.4438], ["Ga", 1.0, 0.3333, 0.4438], ["N", 0.0, 0.5, 0.4298], ["N", 0.1667, 0.8333, 0.4298], ["N", 0.0, 0.0, 0.4298], ["N", 0.1667, 0.3333, 0.4298], ["N", 0.3333, 0.6667, 0.4298], ["N", 0.3333, 0.1667, 0.4298], ["N", 0.5, 0.5, 0.4298], ["N", 0.6667, 0.8333, 0.4298], ["N", 0.5, 0.0, 0.4298], ["N", 0.6667, 0.3333, 0.4298], ["N", 0.8333, 0.6667, 0.4298], ["N", 0.8333, 0.1667, 0.4298], ["Ga", 0.0, 0.5, 0.3869], ["Ga", 0.1667, 0.8333, 0.3869], ["Ga", 0.0, 0.0, 0.3869], ["Ga", 0.1667, 0.3333, 0.3869], ["Ga", 0.3333, 0.6667, 0.3869], ["Ga", 0.3333, 0.1667, 0.3869], ["Ga", 0.5, 0.5, 0.3869], ["Ga", 0.6667, 0.8333, 0.3869], ["Ga", 0.5, 0.0, 0.3869], ["Ga", 0.6667, 0.3333, 0.3869], ["Ga", 0.8333, 0.6667, 0.3869], ["Ga", 0.8333, 0.1667, 0.3869], ["N", 0.1667, 0.6667, 0.3729], ["N", 0.3333, 1.0, 0.3729], ["N", 0.1667, 0.1667, 0.3729], ["N", 0.3333, 0.5, 0.3729], ["N", 0.5, 0.8333, 0.3729], ["N", 0.5, 0.3333, 0.3729], ["N", 0.6667, 0.6667, 0.3729], ["N", 0.8333, 1.0, 0.3729], ["N", 0.6667, 0.1667, 0.3729], ["N", 0.8333, 0.5, 0.3729], ["N", 0.0, 0.8333, 0.3729], ["N", 1.0, 0.3333, 0.3729], ["H", 0.3333, 1.0, 0.3506], ["H", 0.1667, 0.1667, 0.3506], ["H", 0.3333, 0.5, 0.3506], ["H", 0.5, 0.8333, 0.3506], ["H", 0.6667, 0.6667, 0.3506], ["H", 0.6667, 0.1667, 0.3506], ["H", 0.8333, 0.5, 0.3506], ["H", 0.0, 0.8333, 0.3506], ["H", 1.0, 0.3333, 0.3506], ["Ga", 0.9977, 0.5005, 0.0049], ["Ga", 0.1666, 0.8294, 0.0019], ["Ga", 0.9997, 0.9986, 0.9987], ["Ga", 0.1629, 0.3345, 0.001], ["Ga", 0.335, 0.6671, 0.0018], ["Ga", 0.334, 0.1682, 0.0001], ["Ga", 0.5031, 0.5058, 0.0029], ["Ga", 0.6678, 0.8356, 0.0024], ["Ga", 0.4955, 0.9968, 0.9983], ["Ga", 0.664, 0.3352, 0.0012], ["Ga", 0.8349, 0.6695, 0.0022], ["Ga", 0.8346, 0.1705, 0.9987], ["N", 0.1692, 0.665, 0.0158], ["N", 0.3323, 0.0011, 0.0139], ["N", 0.1656, 0.1666, 0.0133], ["N", 0.3323, 0.5003, 0.0152], ["N", 0.5009, 0.8358, 0.0149], ["N", 0.498, 0.3355, 0.0148], ["N", 0.6705, 0.6713, 0.0156], ["N", 0.8348, 0.0032, 0.0137], ["N", 0.6633, 0.165, 0.0124], ["N", 0.8297, 0.5013, 0.0164], ["N", 0.0025, 0.8346, 0.0147], ["N", 0.9971, 0.3322, 0.0156], ["Ga", 0.1676, 0.6668, 0.0579], ["Ga", 0.3338, 0.0006, 0.0566], ["Ga", 0.1664, 0.1663, 0.0562], ["Ga", 0.3326, 0.4999, 0.0574], ["Ga", 0.5002, 0.8343, 0.0572], ["Ga", 0.4996, 0.3333, 0.0572], ["Ga", 0.6676, 0.6675, 0.0578], ["Ga", 0.8343, 0.0011, 0.0564], ["Ga", 0.6663, 0.1658, 0.0559], ["Ga", 0.8322, 0.5001, 0.0581], ["Ga", 0.0005, 0.834, 0.057], ["Ga", 0.9994, 0.3322, 0.0575], ["N", 0.0, 0.5, 0.0709], ["N", 0.1667, 0.8333, 0.0709], ["N", 0.0, 0.0, 0.0709], ["N", 0.1667, 0.3333, 0.0709], ["N", 0.3333, 0.6667, 0.0709], ["N", 0.3333, 0.1667, 0.0709], ["N", 0.5, 0.5, 0.0709], ["N", 0.6667, 0.8333, 0.0709], ["N", 0.5, 0.0, 0.0709], ["N", 0.6667, 0.3333, 0.0709], ["N", 0.8333, 0.6667, 0.0709], ["N", 0.8333, 0.1667, 0.0709], ["Ga", 0.0, 0.5, 0.1137], ["Ga", 0.1667, 0.8333, 0.1137], ["Ga", 0.0, 0.0, 0.1137], ["Ga", 0.1667, 0.3333, 0.1137], ["Ga", 0.3333, 0.6667, 0.1137], ["Ga", 0.3333, 0.1667, 0.1137], ["Ga", 0.5, 0.5, 0.1137], ["Ga", 0.6667, 0.8333, 0.1137], ["Ga", 0.5, 0.0, 0.1137], ["Ga", 0.6667, 0.3333, 0.1137], ["Ga", 0.8333, 0.6667, 0.1137], ["Ga", 0.8333, 0.1667, 0.1137], ["N", 0.1667, 0.6667, 0.1278], ["N", 0.3333, 1.0, 0.1278], ["N", 0.1667, 0.1667, 0.1278], ["N", 0.3333, 0.5, 0.1278], ["N", 0.5, 0.8333, 0.1278], ["N", 0.5, 0.3333, 0.1278], ["N", 0.6667, 0.6667, 0.1278], ["N", 0.8333, 1.0, 0.1278], ["N", 0.6667, 0.1667, 0.1278], ["N", 0.8333, 0.5, 0.1278], ["N", 0.0, 0.8333, 0.1278], ["N", 1.0, 0.3333, 0.1278], ["Ga", 0.1667, 0.6667, 0.1706], ["Ga", 0.3333, 1.0, 0.1706], ["Ga", 0.1667, 0.1667, 0.1706], ["Ga", 0.3333, 0.5, 0.1706], ["Ga", 0.5, 0.8333, 0.1706], ["Ga", 0.5, 0.3333, 0.1706], ["Ga", 0.6667, 0.6667, 0.1706], ["Ga", 0.8333, 1.0, 0.1706], ["Ga", 0.6667, 0.1667, 0.1706], ["Ga", 0.8333, 0.5, 0.1706], ["Ga", 0.0, 0.8333, 0.1706], ["Ga", 1.0, 0.3333, 0.1706], ["N", 0.0, 0.5, 0.1846], ["N", 0.1667, 0.8333, 0.1846], ["N", 0.0, 0.0, 0.1846], ["N", 0.1667, 0.3333, 0.1846], ["N", 0.3333, 0.6667, 0.1846], ["N", 0.3333, 0.1667, 0.1846], ["N", 0.5, 0.5, 0.1846], ["N", 0.6667, 0.8333, 0.1846], ["N", 0.5, 0.0, 0.1846], ["N", 0.6667, 0.3333, 0.1846], ["N", 0.8333, 0.6667, 0.1846], ["N", 0.8333, 0.1667, 0.1846], ["Ga", 0.0, 0.5, 0.2275], ["Ga", 0.1667, 0.8333, 0.2275], ["Ga", 0.0, 0.0, 0.2275], ["Ga", 0.1667, 0.3333, 0.2275], ["Ga", 0.3333, 0.6667, 0.2275], ["Ga", 0.3333, 0.1667, 0.2275], ["Ga", 0.5, 0.5, 0.2275], ["Ga", 0.6667, 0.8333, 0.2275], ["Ga", 0.5, 0.0, 0.2275], ["Ga", 0.6667, 0.3333, 0.2275], ["Ga", 0.8333, 0.6667, 0.2275], ["Ga", 0.8333, 0.1667, 0.2275], ["N", 0.1667, 0.6667, 0.2415], ["N", 0.3333, 1.0, 0.2415], ["N", 0.1667, 0.1667, 0.2415], ["N", 0.3333, 0.5, 0.2415], ["N", 0.5, 0.8333, 0.2415], ["N", 0.5, 0.3333, 0.2415], ["N", 0.6667, 0.6667, 0.2415], ["N", 0.8333, 1.0, 0.2415], ["N", 0.6667, 0.1667, 0.2415], ["N", 0.8333, 0.5, 0.2415], ["N", 0.0, 0.8333, 0.2415], ["N", 1.0, 0.3333, 0.2415], ["H", 0.3333, 1.0, 0.2639], ["H", 0.1667, 0.1667, 0.2639], ["H", 0.3333, 0.5, 0.2639], ["H", 0.5, 0.8333, 0.2639], ["H", 0.6667, 0.6667, 0.2639], ["H", 0.6667, 0.1667, 0.2639], ["H", 0.8333, 0.5, 0.2639], ["H", 0.0, 0.8333, 0.2639], ["H", 1.0, 0.3333, 0.2639], ["O", 0.1804, 0.3986, 0.9024], ["Ge", 0.3857, 0.1334, 0.9271], ["O", 0.6693, 0.0754, 0.8576], ["O", 0.6246, 0.5113, 0.7604], ["O", 0.1669, 0.3126, 0.6514], ["O", 0.7627, 0.3562, 0.7679], ["O", 0.1249, 0.1248, 0.7933], ["O", 0.0645, 0.7809, 0.8781], ["O", 0.5619, 0.6121, 0.8203], ["O", 0.3134, 0.2154, 0.9036], ["O", 0.153, 0.6735, 0.7773], ["O", 0.3621, 0.5683, 0.7849], ["Sm", 0.1306, 0.1978, 0.8783], ["Ge", 0.3126, 0.834, 0.9408], ["Sm", 0.0187, 0.8256, 0.9292], ["O", 0.1602, 0.7874, 0.9627], ["O", 0.4643, 0.6058, 0.9115], ["O", 0.5478, 0.1895, 0.9131], ["Ge", 0.6268, 0.9055, 0.87], ["Ge", 0.7997, 0.4622, 0.6755], ["O", 0.6078, 0.89, 0.9071], ["Ge", 0.4955, 0.6521, 0.6628], ["O", 0.5203, 0.7022, 0.698], ["Sm", 0.3654, 0.8871, 0.7492], ["O", 0.352, 0.1983, 0.9599], ["O", 0.9885, 0.9857, 0.9009], ["Ge", 0.1683, 0.9137, 0.8543], ["Sm", 0.1863, 0.3398, 0.8069], ["Ge", 0.0269, 0.2413, 0.6768], ["O", 0.7556, 0.3285, 0.7012], ["Sm", 0.5098, 0.608, 0.7409], ["O", 0.5073, 0.1229, 0.7617], ["Ge", 0.1081, 0.6582, 0.8148], ["O", 0.3694, 0.8756, 0.6997], ["O", 0.3305, 0.0619, 0.8529], ["O", 0.3169, 0.4116, 0.8529], ["O", 0.5645, 0.2019, 0.816], ["O", 0.3907, 0.3245, 0.807], ["O", 0.6036, 0.4344, 0.855], ["Sm", 0.0576, 0.0024, 0.7375], ["O", 0.1775, 0.572, 0.8343], ["O", 0.0131, 0.9946, 0.6529], ["O", 0.0947, 0.3951, 0.7684], ["O", 0.885, 0.5104, 0.9141], ["Ge", 0.727, 0.989, 0.758], ["O", 0.0619, 0.9937, 0.8487], ["O", 0.3385, 0.1272, 0.6498], ["O", 0.8911, 0.0059, 0.7628], ["O", 0.2942, 0.6384, 0.7317], ["O", 0.9794, 0.2115, 0.8378], ["Ge", 0.2217, 0.5702, 0.765], ["Ge", 0.9212, 0.6756, 0.724], ["O", 0.507, 0.5465, 0.9636], ["Ge", 0.5112, 0.6927, 0.9447], ["O", 0.3374, 0.6456, 0.6518], ["O", 0.6788, 0.8226, 0.7899], ["Ge", 0.8928, 0.8569, 0.871], ["Sm", 0.3217, 0.0944, 0.7985], ["O", 0.3624, 0.6947, 0.9608], ["O", 0.0974, 0.1697, 0.702], ["O", 0.9096, 0.7526, 0.7562], ["Sm", 0.1831, 0.6494, 0.6867], ["Sm", 0.3237, 0.2785, 0.6806], ["O", 0.5195, 0.0179, 0.6549], ["Ge", 0.5098, 0.742, 0.8072], ["O", 0.8448, 0.6627, 0.9613], ["Sm", 0.8445, 0.5658, 0.8673], ["O", 0.1588, 0.3539, 0.9615], ["Ge", 0.8511, 0.211, 0.8616], ["Ge", 0.3665, 0.0028, 0.6736], ["O", 0.5748, 0.8669, 0.7404], ["Ge", 0.9063, 0.8497, 0.6745], ["Sm", 0.0024, 0.3698, 0.9311], ["O", 0.7371, 0.0969, 0.7892], ["O", 0.9102, 0.1883, 0.8959], ["Sm", 0.9038, 0.9913, 0.8114], ["O", 0.8216, 0.895, 0.7003], ["O", 0.8613, 0.1537, 0.6586], ["O", 0.9813, 0.9694, 0.9594], ["O", 0.8543, 0.1787, 0.9588], ["O", 0.0141, 0.588, 0.7235], ["O", 0.7938, 0.9384, 0.8595], ["Sm", 0.5795, 0.3258, 0.7308], ["O", 0.9653, 0.4916, 0.9657], ["O", 0.6597, 0.8299, 0.9611], ["Sm", 0.7727, 0.6221, 0.7941], ["O", 0.768, 0.565, 0.7035], ["O", 0.1789, 0.8417, 0.8206], ["O", 0.2237, 0.9749, 0.7581], ["O", 0.8522, 0.7589, 0.8372], ["O", 0.9649, 0.5275, 0.6566], ["O", 0.4303, 0.4037, 0.7187], ["Sm", 0.8236, 0.0011, 0.9314], ["Sm", 0.6472, 0.9536, 0.6912], ["O", 0.3969, 0.1308, 0.7019], ["O", 0.0582, 0.3936, 0.6949], ["O", 0.271, 0.7264, 0.9104], ["O", 0.02, 0.8257, 0.7007], ["O", 0.6597, 0.3848, 0.6517], ["O", 0.4581, 0.9744, 0.9585], ["O", 0.7712, 0.1121, 0.7282], ["O", 0.8114, 0.7222, 0.8972], ["O", 0.4306, 0.8322, 0.7939], ["O", 0.8152, 0.3448, 0.8623], ["Ge", 0.8228, 0.5012, 0.9494], ["O", 0.2176, 0.8456, 0.6553], ["Sm", 0.337, 0.3858, 0.9343], ["Sm", 0.5575, 0.2096, 0.8651], ["Sm", 0.3044, 0.6042, 0.8773], ["O", 0.2668, 0.957, 0.9207], ["O", 0.9287, 0.5739, 0.8192], ["O", 0.4954, 0.7771, 0.8482], ["Sm", 0.916, 0.3408, 0.7346], ["Ge", 0.6538, 0.1983, 0.7857], ["O", 0.8327, 0.6965, 0.6534], ["Ge", 0.4735, 0.4445, 0.8352], ["O", 0.4788, 0.4932, 0.652], ["O", 0.6374, 0.8108, 0.6496], ["O", 0.6664, 0.3665, 0.9617]]}, "definitions": "The barrier for holes is the channel's valence edge less the insulator's, and that for electrons is the insulator's conduction edge less the channel's. By our own rule, the glass's valence edge passes over one filled level for every 20 anions, which in oxides usually puts it 0.2 to 0.7 eV under the highest, and with nitrogen can put it further. Its conduction edge passes over up to as many empty levels that are spread over fewer than ten atoms.", "run_times": ["r²SCAN and HSE06 on the channel's crystal in our DFT code (4 atoms): 11 s on 16 vCPUs (Intel Xeon).", "melt, quench and vibrations of the glass with PET-MAD, 6 runs (99 atoms): 1,603 to 1,769 s each on 4 vCPUs (AMD EPYC).", "r²SCAN relaxation of the glass in our DFT code, 6 runs (99 atoms): 178 to 341 s each on 16 vCPUs (AMD EPYC, Intel Xeon).", "levels of the glass in our DFT code, once with HSE06 and twice with dielectric-dependent PBE0, 6 runs (99 atoms): 287 to 642 s each on 16 vCPUs (AMD EPYC, Intel Xeon).", "melt and quench of the insulator on the channel with PET-MAD, 10 runs (287 atoms): 807 to 1,542 s each on 16 vCPUs (AMD EPYC, Intel Xeon).", "r²SCAN relaxation of the stack in our DFT code, 10 runs (377 atoms): 390 to 853 s each on 16 vCPUs (AMD EPYC, Intel Xeon)."]}